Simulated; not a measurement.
{"formula": "GdPd2Al3", "space_group": "P6/mmm", "property": "optical response and colour of a metal", "method": {"name": "r²SCAN", "program": "dft", "known_error": "In our tests on 21 metals, its reflectance near 633 nm missed the measured one by 4 percentage points in the median, but by 19 to 28 in copper, TiN and AuAl₂, and in an earlier test by 38 in VN."}, "notes": ["The spectrum is that of independent particles, without local fields or spin–orbit coupling. The free electrons' damping isn't calculated, but taken as 0.1 eV. The transitions between bands are smeared by 0.1 eV, and their lifetimes, which would smooth peaks and dips, are left out.", "A reflectance is a flat surface's at normal incidence, and the colour is that of its mirror reflection in daylight. They and ε are means over polarisations. The film is free-standing and has that mean ε, and the sunlight is AM1.5G. The sphere is far smaller than the wavelength, and a value for a range is a mean over photon energy. The dip is the lowest clear local minimum from 390 to 750 nm, and its place is only rough.", "These are the figures of the magnetic order that is given, and can change much with that order. The plasma energy and colour can be far off if the moments are false. r²SCAN misplaces the f levels of Gd, so the transitions from or to them are unreliable.", "The lowest plasmon is taken as the first energy at which ε₁ rises through zero with an ε₂ under 2, or under 5 if that zero is sharp. The strongest peak of energy loss can lie far higher. Over 8 eV ε₁ often grazes zero, so the plasmon can be many eV wide, and another zero could have counted. Its energy hasn't been tested against measurement.", "The remaining notes are on the crystal's structure and ground state.", "r²SCAN can choose the wrong magnetic order in a metal."], "caution": "The crystal's structure or ground state is in some doubt; see the notes after the results.", "structure": {"cell": {"a": 5.386, "c": 4.212}, "sites": [["Gd", "1a", 0, 0, 0], ["Pd", "2c", "1/3", "2/3", 0], ["Al", "3g", 0.5, 0, 0.5]], "relaxed_in": "r²SCAN", "starting_structure": "a measured one from the Crystallography Open Database"}, "values": {"unscreened_plasma_energy_of_free_electrons_eV": 4.94, "least_unscreened_plasma_energy_over_polarisations_eV": 4.69, "polarisation_of_plasmon_and_onset": "none, as they are those of the mean ε", "lowest_plasmon_eV": 15.5, "interband_onset_eV": null, "reflectance_percent": {"450 nm": 39, "550 nm": 45, "633 nm": 48, "650 nm": 49}, "permittivity_at_633_nm": {"ε1": -0.82, "ε2": 12}, "dip_in_reflectance": {"wavelength_nm": 490, "reflectance_percent": 36}, "interband_ε2": {"0.5 eV": 78, "0.75 eV": 26, "1 eV": 13, "1.25 eV": 11, "1.5 eV": 11, "2 eV": 12, "3 eV": 13, "5 eV": 8.7}, "plasmonic_quality_−ε1/ε2_at_633_nm": 0.07, "colour_CIELAB": {"L*": 72, "a*": 4, "b*": 6, "C*": 7}, "sunlight_absorbed_by_an_opaque_piece_percent": 41, "daylight_through_a_10_nm_film_percent": 39, "width_of_hyperbolic_range_eV": 0.0, "absorption_of_a_small_sphere_in_water_um2_per_um3": {"400 to 700 nm": 20, "700 to 1350 nm": 8.4}, "mean_interband_ε2_from_800_to_2500_nm": 23}, "ground_state": {"method": "r²SCAN", "program": "dft", "energy_above_hull_meV_per_atom": 0, "magnetic_order": "antiferromagnetic", "kind_of_order_is_decided_in_this_method": false}, "notes_on_the_results": {"notes": ["The free electrons' plasma energy is 4.94 eV (4.9 across c and 5.1 along c). The mean ε₁ first rises through zero at 2.36 eV, but with an ε₂ of 9.2 that is too damped to count as a plasmon. The lowest zero that is sharp, or has little loss, is the plasmon at 15.50 eV.", "Up to 8 eV, the mean ε₂ of the transitions between bands has local peaks of 13 at 3.1 eV and 11 at 4.4 eV. It is already over 1 at 0.3 eV, the lowest energy that is looked at, so no onset is given. A clear window, in which it stays under 1 just above the plasmon, is looked for only where the plasmon lies under 5 eV.", "At 633 nm, by axis, ε is −2.5 + 9.5i across c and 2.5 + 16i along c.", "Between 0.5 and 5 eV, a small sphere of it in water absorbs with its most prominent peak at 2.35 eV, where its cross-section for each volume is 24 μm² per μm³ and ε is −0.22 + 8.2i. By 5 eV that cross-section has risen further, to 61. The sphere's plasmon needs ε₁ near −3.5 and a small ε₂.", "From 3.17 eV to 4.05 eV, ε₁ is negative for one polarisation and positive for another, and that is the widest of several such stretches. But to count as hyperbolic it has to be larger in size than ε₂ in both, and no such range is 0.05 eV wide. Within that stretch it comes nearest at 3.52 eV, where ε is −1.7 + 10i across c and 1.3 + 12i along c.", "The remaining notes are on the crystal's structure and ground state.", "The magnetic order is undecided, since the lowest states are too close to rank with confidence."]}, "run_times": {"this_property": ["r²SCAN single point with independent-particle optics (12 atoms, 600 k-points, 107 empty bands, spin-polarised): 97 min on 16 vCPUs (AMD EPYC)."]}}